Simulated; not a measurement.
{"series": "On bare NiO(100), one Ni atom takes one hfac after another", "what_changes": "their number", "about": "These values are gathered from the members' own records, and the series may have further members that aren't given here. A pair of members is compared in the methods that have both. The methods disagree on it if two put it in opposite orders, each by more than any stated margin, and it's otherwise too close to tell if one is within that margin. Signs are counted likewise. A percentage is null where the mean size is within the margin. Agreement between methods doesn't show that they're right.", "quantities": [{"quantity": "the energy to take up the last ligand from its acid, in eV", "methods_and_checks": ["A model of a step in thermal atomic layer etching. Materials and reagents are varied systematically, so this pair needn't be a known or workable etch. Each value is the energy of its equation's right side less the left, so a large positive one is a very unfavourable step. What isn't in square brackets is a gas. Each gas is the one written molecule, though some would condense or form dimers, as those of Al and Ga do strongly. Plane-wave PAW DFT, with no zero-point terms. Learned potentials proposed the structures, r²SCAN+rVV10 converged them, and any other method is a single point on those. RPBE has no dispersion term, so can put a state that dispersion binds, as it does a large adsorbed molecule, far too high. This sort missed our check against whether acetylacetone etches oxide powders continuously, a little or not at all, which tests only an order. Over 9 cases, the energy of an atom's whole removal from one flat face in r²SCAN+rVV10 put 7 of 20 like pairs (35%) in the measured order, where the mark was 75% and chance gives 50%. So these energies alone don't tell which oxides an acid etches. No other acid was tested. Split afterwards, 4 of 6 pairs of one valence were right, but only 3 of the other 14. The likely reason is that these energies lack the entropy of the gas that is used up, and so favour a metal that takes more ligands. With two or more ligands on the atom, one search alone can miss a far lower form. "], "members": [{"member": "1", "note": "[surface] + Hhfac → [Ni with 1 hfac, 1 H]. hfac is hexafluoroacetylacetonate. HSE06-D3(BJ) is less sure here.", "r²SCAN+rVV10": -2.08, "HSE06-D3(BJ)": -1.66, "rev-vdW-DF2": -1.32, "RPBE": 0.65, "ωB97M-V": -2.05}, {"member": "2", "note": "[Ni with 1 hfac, 1 H] + Hhfac → [Ni with 2 hfac, 2 H]. With 2 hfac, the Ni atom has moved 2.9 Å from its site, and is already partly removed. hfac is hexafluoroacetylacetonate. HSE06-D3(BJ) is less sure here. Its own record lists a doubt.", "r²SCAN+rVV10": -1.53, "HSE06-D3(BJ)": -1.09, "rev-vdW-DF2": -1.43, "RPBE": -0.11}], "agreement": {"margin": 0.03, "all methods but RPBE": {"on_each_member's_sign": {"agree": 2, "disagree": 0}, "on_each_pair's_order": {"agree": 0, "disagree": 1}}, "all methods": {"on_each_member's_sign": {"agree": 1, "disagree": 1}, "on_each_pair's_order": {"agree": 0, "disagree": 1}}, "HSE06-D3(BJ) against r²SCAN+rVV10": {"on_each_member's_sign": {"agree": 2, "disagree": 0}, "on_each_pair's_order": {"agree": 1, "disagree": 0}, "mean_difference": 0.43, "mean_absolute_difference_as_percent_of_the_mean_size": 23.8, "mean_absolute_difference_in_changes_between_members_as_percent_of_their_mean_size": 3.6}, "rev-vdW-DF2 against r²SCAN+rVV10": {"on_each_member's_sign": {"agree": 2, "disagree": 0}, "on_each_pair's_order": {"agree": 0, "disagree": 1}, "mean_difference": 0.43, "mean_absolute_difference_as_percent_of_the_mean_size": 23.8, "mean_absolute_difference_in_changes_between_members_as_percent_of_their_mean_size": 120.0}, "RPBE against r²SCAN+rVV10": {"on_each_member's_sign": {"agree": 1, "disagree": 1}, "on_each_pair's_order": {"agree": 0, "disagree": 1}, "mean_difference": 2.08, "mean_absolute_difference_as_percent_of_the_mean_size": 115.0, "mean_absolute_difference_in_changes_between_members_as_percent_of_their_mean_size": 238.2}}}]}